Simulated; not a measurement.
{"film": "amorphous In–Ga–Zn oxide (In:Ga:Zn = 1:2:1)", "defect": "one added H", "method": "Plane-wave PAW DFT in VASP 6.6.1, with the potentials In_d, Ga_d_GW, Zn, O and H, at 450 eV, in a periodic amorphous cell of about 72 metal atoms, made self-consistent at the one k-point (¼, ¼, ¼). Each run begins with a rough one in PBEsol, which in a charged cell gives a BRMIX warning, as it starts from neutral atoms. Every run is a single point at a structure that r²SCAN relaxed in our DFT code, in a cell that a learned potential had quenched. A defect's structure is a minimum from a search about one site. It needn't be the lowest there, nor its charge the stable one. The cell has one defect for about 100 O, and a uniform background cancels any charge. Its O are matched to the perfect film's by the least movement, which also names any vacant site, and a distance from the defect is from the nearest of that site and its H. r²SCAN and LAK are meta-GGAs, and HSE06 is a screened hybrid. A shift is a core electron's binding energy, as XPS sees it, less its element's mean in the perfect cell. An initial-state shift has no hole, and is that of the depth of r²SCAN's 1s level, for the metals too. A shift with the hole comes from the cost in total energy of taking an electron from one atom's O 1s, In 3d, Ga 2p or Zn 2p shell and out of the cell, while the valence electrons relax, without spin, and the atoms and the other core electrons are held. That cost less the 1s level's depth is set against its mean over eight O, or two atoms of that metal, drawn at random from the perfect cell, and the difference is added to the initial-state shift. A defect's cell is aligned with the perfect one on the levels of the half of the atoms that lie furthest from the defect. The atoms described are any hydroxyl's O, the nearest metal to any H on metal and, where electrons are trapped, the nearby metal or pair of metals whose spheres gain most s electrons in r²SCAN. Beside an H, those must also match the metals that hold the electrons in our DFT code. If that leaves no O or no metal, the most changed one is added, which is that within 4 Å whose 1s level the defect moves most, up or down. In, Ga and Zn count as bonded to O within 2.65, 2.35 and 2.5 Å, and to H within 2.45, 2.2 and 2.25, and H to O within 1.3.", "film's_making": "The film is modelled by 8 cubic, periodic and stoichiometric cells of 171 atoms, with no surface and no hydrogen of their own. A learned potential cooled each from a melt, at 10 K/ps from 1,900 to 700 K, at no pressure. r²SCAN relaxed the cells to zero pressure, though a cube keeps a shear stress of about 1 GPa, and aged them: it put a vacancy (neutral, and +2) or a proton at each O, or a hydride beside each metal atom, relaxed, undid that and relaxed again, and kept any form that was over 0.04 eV lower with no O–O or metal–metal bond. A wider search can still find lower ones. A sputtered or ALD film isn't made so, and its structure may differ.", "known_errors": "An initial-state shift can have the wrong sign beside a defect: in our first 450 or so defects, r²SCAN's hole added 0.4 to 1.0 eV at a hydroxyl, and took 0.3 to 1.0 eV from a metal with trapped electrons, 0.2 ± 0.1 from a hydride's metal and 0.1 ± 0.2 from an O beside a vacancy. Beside a charged defect that was alone, with no free carriers, the shifts would be roughly 0.2 eV higher for each positive charge and lower for each negative one, which can be 100% of them, and that isn't added. The few drawn atoms leave the zero of the shifts with a hole unsure by about 0.04 eV, or 8% of a shift of 0.5 eV. In five defects' cells, a cutoff of 600 eV or four k-points moved r²SCAN's shifts by at most 0.01 eV, or 2% of their mean size. Between gases, such shifts were within about 5% of those of PySCF with all electrons, though each metal had only two or three gases. No larger cell was tried, and no second code has repeated a film.", "lab_check": "Against hydroxyls' measured O 1s shifts in eight crystalline hydroxides and oxyhydroxides, r²SCAN's were 14% (0.16 eV) off on average, mostly too small, which passes our bar of 25%. LAK's and HSE06's were 12% off. In amorphous InGaZnO₄, ZnGa₂O₄ and ZnAl₂O₄, seven separations of O 1s from a metal's line, less the same in that metal's own oxide, were 92% (0.23 eV) off in r²SCAN, which misses that bar, though the sources themselves scatter by 0.1 to 0.3 eV. The shifts of metal–metal bonds in GaSe and InSe had the right sign and were 33% too small, but are too few for a test. No shift at a vacancy or a hydride was checked.", "series": "XPS shifts: added H atoms in amorphous In–Ga–Zn oxide (In:Ga:Zn = 1:2:1)", "cell": {"name": "cell 1, site 142", "atoms_with_no_defect": "In18 Ga36 Zn18 O99", "side_Å": 12.86, "film's_density_g/cm³": 5.66}, "charge": "−1", "hydrogen_is": "H on metal", "atoms_within_4_Å_of_the_defect_or_described_below,_by_their_numbers_in_this_cell,_xyz_in_Å": "H 171: 0.00 0.00 0.00; Ga 36: 1.07 1.16 -0.30; Ga 47: -1.34 -0.79 1.87; O 79: 2.20 0.47 1.23; O 142: -0.17 1.81 -1.83; Ga 44: 1.88 -1.31 1.35; O 140: 0.28 -1.69 2.11; O 156: -1.34 1.03 2.20; Ga 33: -0.63 0.18 -2.71; O 106: -2.41 -1.32 0.52; O 168: 2.18 0.80 -1.76; O 131: 2.05 -2.08 -0.32; O 122: 0.27 -1.46 -2.69; O 110: 1.11 2.84 0.44; O 94: -2.31 -0.16 -2.24; Zn 62: 0.57 -3.01 -1.37; In 16: -0.25 2.87 2.00; In 15: -2.64 -2.08 -1.46; In 2: 3.52 -0.76 -1.57; In 8: -1.45 3.44 -1.35", "about_this_form": ["This form came from a search for H on metal, which usually isn't the lowest at this charge: in r²SCAN a hydroxyl beside a metal–metal bond is often lower."], "atoms": [{"line": "O 1s of atom 79", "is": "the most changed O within 4 Å", "neighbours_(and_how_many_O_each_metal_has)": "Ga at 1.82 Å (4 O), Ga at 2.02 Å (4 O), In at 2.12 Å (5 O)", "from_the_defect_Å": 2.57, "in_the_perfect_film": "Ga at 1.85 Å (4 O), Ga at 1.90 Å (4 O), In at 2.23 Å (5 O)", "moved_from_there_Å": 0.34, "initial-state_shift_in_r²SCAN_eV": -0.08, "of_which_the_change_from_the_perfect_film_eV": -0.78, "shift_with_the_hole_eV": {"r²SCAN": -0.15, "LAK": -0.14, "HSE06": -0.15}}, {"line": "Ga 2p of atom 36", "is": "the nearest metal to an H on metal", "neighbours": "O at 1.84, 1.87, 2.02 and 2.08 Å; H at 1.60 Å; nearest metal Ga at 3.08 Å", "from_the_defect_Å": 1.6, "in_the_perfect_film": "O at 1.79, 1.83, 1.90 and 1.90 Å; nearest metal In at 3.16 Å", "moved_from_there_Å": 0.45, "initial-state_shift_in_r²SCAN_eV": -0.33, "of_which_the_change_from_the_perfect_film_eV": -0.65, "shift_with_the_hole_eV": {"r²SCAN": -0.51, "LAK": -0.5, "HSE06": -0.56}}], "other_atoms_within_4_Å": {"columns": "the atom (and its neighbours), its distance from the defect in Å, its initial-state shift in r²SCAN, and the change in that from the perfect film, in eV", "rows": ["Ga 47 (4 O) 2.43 0.12 -0.04", "O 142 (In2Ga2, was InGa2) 2.58 0.02 -0.41", "Ga 44 (4 O) 2.66 0.07 -0.25", "O 140 (Ga3) 2.72 0.60 -0.06", "O 156 (InGa2) 2.78 0.45 -0.11", "Ga 33 (4 O) 2.79 -0.04 -0.04", "O 106 (In2Ga) 2.79 -0.47 -0.09", "O 168 (In2Ga) 2.92 -0.07 -0.54", "O 131 (InGa2Zn) 2.94 0.38 -0.12", "O 122 (Ga2Zn) 3.08 0.10 -0.03", "O 110 (In2Ga) 3.08 -0.48 -0.23", "O 94 (InGaZn) 3.22 -0.23 0.06", "Zn 62 (4 O, was 5 O) 3.36 0.18 -0.03", "In 16 (5 O) 3.50 0.15 -0.13", "In 15 (5 O) 3.67 -0.47 0.02", "In 2 (6 O) 3.93 0.12 -0.12", "In 8 (5 O) 3.97 0.29 -0.12"]}, "initial-state_shifts_in_r²SCAN_of_the_cell's_99_O": {"mean_change_from_the_perfect_film_of_the_10_within_4_Å_eV": -0.23, "greatest_eV": {"here": 0.67, "at_the_same_sites_in_the_perfect_film": 0.75}, "number_over_+0.8_eV": {"here": 0, "at_the_same_sites_in_the_perfect_film": 0}}, "rough_addition_to_the_shifts_beside_the_defect_if_it_were_alone,_with_no_background_or_free_carriers,_as_a_point_charge_in_the_film's_calculated_static_permittivity_eV": -0.21, "mean_seconds_for_one_hole_on_16_vCPUs,_with_the_last_two_starting_from_r²SCAN's_orbitals": {"the start in PBEsol": 255, "r²SCAN": 354, "LAK": 362, "HSE06": 2454}, "run_times": ["r²SCAN ground state, with core levels and field gradients, in VASP, 2 runs (171 to 172 atoms): 643 to 694 s each on 16 vCPUs (AMD EPYC).", "single points with a core hole in r²SCAN, then LAK, then HSE06, in VASP, 2 runs (172 atoms): 3,404 to 3,453 s each on 16 vCPUs (Intel Xeon).", "LAK ground state, with core levels and field gradients, in VASP (172 atoms): 1,005 s on 16 vCPUs (AMD EPYC).", "HSE06 ground state, with core levels and field gradients, in VASP (172 atoms): 2,026 s on 16 vCPUs (Intel Xeon)."]}